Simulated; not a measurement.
{"formula": "Sr6YAl(BO3)6", "space_group": "R-3", "property": "point defect", "of": {"defect": "O vacancy", "site": ["O", "18f", 0.0088, 0.2633, 0.195]}, "method": {"name": "DD-RSH-CAM supercell at one k-point, with the atoms held where r²SCAN left them after a search in PBEsol, and corrected for its size", "program": "VASP 6.6.1, with our DFT code for the band gap and the permittivities, and pydefect 0.10.1 for the correction", "known_error": "Seven anion vacancies' levels were 0.2 eV from measured ones on average."}, "notes": ["The remaining notes are on the crystal's structure and ground state.", "The gap in r²SCAN is typically 20 to 30% too narrow, by our tests."], "caution": "Some of these results are doubtful; see the notes after them.", "values": {"host_band_gap_eV": 8.9, "stable_charges": [2, 0, -1, -2], "transition_levels": [{"charges": "+2/0", "above_valence_band_eV": 5.44, "below_conduction_band_eV": 3.45}, {"charges": "0/-1", "above_valence_band_eV": 7.6, "below_conduction_band_eV": 1.3}, {"charges": "-1/-2", "above_valence_band_eV": 8.05, "below_conduction_band_eV": 0.85}]}, "structure": {"cell": {"a": 12.164, "c": 9.089}, "sites": [["Sr", "18f", 0.042, 0.4725, 0.3045], ["Y", "3a", 0, 0, 0], ["Al", "3b", 0, 0, 0.5], ["B", "18f", 0.0573, 0.1901, 0.244], ["O", "18f", 0.0088, 0.2633, 0.195], ["O", "18f", 0.0312, 0.8701, 0.151], ["O", "18f", 0.0413, 0.1494, 0.3884]], "relaxed_in": "r²SCAN", "starting_structure": "a calculated one from the Materials Cloud three-dimensional crystals database, as copied in the data set Massive Atomic Diversity"}, "ground_state": {"method": "r²SCAN", "program": "our DFT code", "energy_above_hull_meV_per_atom": 0, "magnetic_order": "none"}, "notes_on_the_results": {"notes": ["Charges from +2 to −2 were calculated, in a supercell of 128 atoms whose images lie 12.2 Å apart. There, at one mean-value k-point, away from Γ, VASP relaxed eleven defect structures with PBEsol, and then, with r²SCAN, the best at each charge that the defect held. A relaxation stops, often at its first step in the second functional, once it is predicted to gain under 4 meV more in the first or 8 meV in the second, and that gain is counted. One that runs out of steps may have up to 50 meV left. The size correction (after Kumagai and Oba) uses a static permittivity of 10.1 to 10.4 by axis. Of three sites it is on the one that is lowest at a charge of +2, by 0.21 and 1.24 eV in PBEsol. Its other charges were started only there, and on another site its levels may differ.", "VASP then ran DD-RSH-CAM on five of the defect's structures and on the perfect cell, with the atoms held. Those are the states that were stable in r²SCAN or might become so, and the hybrid hasn't tested any other charge. The valence-band top is the perfect cell's highest level, moved by r²SCAN's step from its k-point to the true top, and the gap of 8.9 eV is DD-RSH-CAM's by our DFT code. DD-RSH-CAM's share of exact exchange falls from 100% at short range to 33% at long range, which is the inverse of the crystal's electronic permittivity, and is half way between at 0.3 Å.", "As the Fermi level rises through the gap, the defect's charge goes from +2 to 0, then −1, then −2. (+2/0) lies 5.44 eV above the valence-band top and 3.45 eV below the conduction-band bottom. It takes more than one electron at once (negative U), and there the charge +1 lies 0.36 eV higher. (0/−1) lies 7.60 eV above the valence-band top and 1.30 eV below the conduction-band bottom. (−1/−2) lies 8.05 eV above the valence-band top and 0.85 eV below the conduction-band bottom.", "Counting from the valence-band top, the study from r²SCAN's energies, in HSE06's gap of 6.8 eV, has (+2/0) at 3.77 eV; (0/−1) at 5.97 eV; (−1/−2) at 6.35 eV. That puts (+2/0) 3.05 eV, (0/−1) 0.85 eV and (−1/−2) 0.47 eV below HSE06's conduction-band bottom.", "At a charge of +2, its nearest B (at first 1.37 Å away) moves about 0.6 Å outwards. At a charge of 0, its nearest B (at first 1.37 Å away) moves about 0.1 Å inwards. At a charge of −1, with one unpaired electron and 35% of the atoms' spin on one B, its nearest B (at first 1.37 Å away) moves about 0.1 Å inwards. At a charge of −2, its nearest B (at first 1.37 Å away) moves about 0.05 Å inwards.", "At a charge of 0, DD-RSH-CAM leaves a force of 0.8 eV/Å, net of any in the perfect cell, on an atom, so that state might gain up to some tenths of an eV by relaxing.", "In the study in r²SCAN, the last electron at a charge of −1 and −2 is bound hardly more deeply, if at all, than one that traps itself in the perfect crystal, which gains 1.00 eV with its self-interaction avoided. So it may belong or pass to the host, and those charges may not be stable. In our tests on nine oxides of Zn, Cd or main-group metals, DD-RSH-CAM's gap was always wider than the measured one, by 0.7 eV on average. So this gap may be too wide, and levels may lie nearer one edge or both than is given."]}, "run_times": {"this_property": ["Our DFT code, r²SCAN DFPT permittivity and Born charges with their ground state (32 atoms, 3×3×3 k-mesh, further k-points of its own for the field's response): 17 s on 16 vCPUs (AMD EPYC).", "Our DFT code, RPA@r²SCAN dielectric matrix at one q-point with its ground state (32 atoms, 1 k-point, 1,619 empty bands, 150 eV screening cutoff): 26 s on 16 vCPUs (Intel Xeon).", "Our DFT code, DD-RSH-CAM single point (32 atoms, 3×3×3 k-mesh): 89 s on 16 vCPUs (Intel Xeon).", "Our DFT code, DD-RSH-CAM's screened stand-in single point with band energies (32 atoms, 3×3×3 k-mesh, bands at 1 k-point): 57 s on 16 vCPUs (AMD EPYC).", "Our DFT code, r²SCAN single point (32 atoms, 3×3×3 k-mesh): 13 s on 4 vCPUs (AMD EPYC).", "Our DFT code, HSE06 single point with band energies (32 atoms, 3×3×3 k-mesh, bands at 1 k-point): 1.7 min on 16 vCPUs (Intel Xeon).", "Our DFT code, r²SCAN single point with band energies (32 atoms, 4×4×4 k-mesh, bands at 4 k-points): 12 s on 16 vCPUs (Intel Xeon).", "Our DFT code, r²SCAN DFPT Γ-point phonons, permittivity and Born charges with their ground state (32 atoms, 3×3×3 k-mesh, further k-points of its own for the field's response): 59 s on 16 vCPUs (AMD EPYC).", "pydefect, finite-size charge corrections, 18 runs: 2 to 4 s each on 4 vCPUs, summing to 46 s.", "Its runs, timed or not, include those on the perfect crystal, and the semilocal search for the defect's structures."]}}